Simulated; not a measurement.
{"formula": "C14H13BrN2O2S", "space_group": "P-1", "property": "effective masses", "method": {"name": "r²SCAN+rVV10 without spin–orbit coupling or phonons, as the bare bands' conductivity masses, averaged over each edge's carriers at 300 K", "program": "The DFT code and BoltzTraP2 26.3.1"}, "notes": ["A carrier's mass is the harmonic mean over directions.", "The distance to the next band is the least at one k-point, among the states within 0.1 eV of the edge.", "A density-of-states mass gives the effective density of states at 300 K, and can lie under the conductivity mass where a band isn't parabolic.", "Values are capped at 50 mₑ. A heavier mass is only rough, and the interpolation's noise can make it far too light.", "Coordinates of k are in the reciprocal axes of the conventional cell.", "The remaining notes are on the crystal's structure and ground state.", "In a crystal of molecules, the gap in r²SCAN+rVV10 was typically 35 to 45% narrower than by G₀W₀ in our tests."], "values": {"electron_mass_mₑ": 7.7, "electron_masses_by_direction_mₑ": {"at 3° from a": 3.8, "at 5° from the normal to the ab plane": 8.9, "at 5° from b": "over 50"}, "electron_density_of_states_mass_mₑ": 6.0, "effective_density_of_conduction_states_at_300_K_per_cm3": 3.7e+20, "conduction_bottom_at": "zone-boundary point k = (0, 0, 0.5)", "distance_to_the_next_conduction_band_eV": 0.04, "hole_mass_mₑ": 10, "hole_masses_by_direction_mₑ": {"at 20° from [1−10]": 5.6, "at 10° from [01−1]": 9.5, "at 33° from [111]": "over 50"}, "hole_density_of_states_mass_mₑ": 9.3, "effective_density_of_valence_states_at_300_K_per_cm3": 7.1e+20, "valence_top_at": "zone-boundary point k = (0.5, 0.5, −0.5)", "distance_to_the_next_valence_band_eV": 0.21}, "structure": {"cell": {"a": 5.913, "b": 9.27, "c": 12.599, "alpha": 96.75, "beta": 96.78, "gamma": 92.06}, "sites": [["C", "2i", 0.0495, 0.2572, 0.4884], ["C", "2i", 0.0615, 0.1017, 0.3204], ["C", "2i", 0.1492, 0.9646, 0.6676], ["C", "2i", 0.1592, 0.2118, 0.3999], ["C", "2i", 0.1618, 0.8077, 0.5036], ["C", "2i", 0.1779, 0.0671, 0.2264], ["C", "2i", 0.2336, 0.5652, 0.711], ["C", "2i", 0.2616, 0.9193, 0.5801], ["C", "2i", 0.2594, 0.3515, 0.8177], ["C", "2i", 0.2912, 0.5648, 0.0997], ["C", "2i", 0.3611, 0.4769, 0.788], ["C", "2i", 0.3786, 0.2684, 0.8878], ["C", "2i", 0.3964, 0.6893, 0.0721], ["C", "2i", 0.4141, 0.4821, 0.1688], ["H", "2i", 0.0541, 0.529, 0.6939], ["H", "2i", 0.0844, 0.3181, 0.7858], ["H", "2i", 0.126, 0.3425, 0.5494], ["H", "2i", 0.1165, 0.5329, 0.068], ["H", "2i", 0.227, 0.0498, 0.7286], ["H", "2i", 0.2446, 0.6802, 0.743], ["H", "2i", 0.3226, 0.2639, 0.3917], ["H", "2i", 0.3242, 0.1392, 0.2188], ["H", "2i", 0.2943, 0.173, 0.9108], ["H", "2i", 0.3063, 0.5569, 0.6346], ["H", "2i", 0.3327, 0.3838, 0.1888], ["H", "2i", 0.3702, 0.0258, 0.07], ["H", "2i", 0.4263, 0.9693, 0.5728], ["O", "2i", 0.0176, 0.7364, 0.9569], ["O", "2i", 0.3806, 0.8423, 0.9094], ["N", "2i", 0.1115, 0.9614, 0.1526], ["N", "2i", 0.2274, 0.9575, 0.0648], ["S", "2i", 0.2424, 0.801, 0.9897], ["Br", "2i", 0.321, 0.7373, 0.3869]], "relaxed_in": "r²SCAN+rVV10", "starting_structure": "a measured one from the Crystallography Open Database"}, "ground_state": {"method": "r²SCAN+rVV10", "program": "dft", "energy_above_hull_meV_per_atom": 293, "magnetic_order": "none"}, "notes_on_the_results": {"notes": ["Electrons, whose edge lies at the zone-boundary point k = (0, 0, 0.5): 3.81 mₑ at 3° from a, 8.92 at 5° from the normal to the ab plane and 66 at 5° from b, with a harmonic mean of 7.69. Their density-of-states mass, with all bands and valleys, is 6.02 mₑ. At the edge's own wavevector, the next band lies 0.18 eV higher. Among the states within 0.1 eV of the edge, that vertical distance falls to about 0.04 eV.", "Holes, whose edge lies at the zone-boundary point k = (0.5, 0.5, −0.5): 5.63 mₑ at 20° from [1−10], 9.51 at 10° from [01−1] and 180 at 33° from [111], with a harmonic mean of 10.4. Their density-of-states mass, with all bands and valleys, is 9.31 mₑ. At the edge's own wavevector, the next band lies 0.28 eV lower. Among the states within 0.1 eV of the edge, that vertical distance falls to about 0.21 eV."], "on_the_method": {"known_error": "We have no test on crystals of molecules or on bands as narrow as its electrons' and holes', whose masses depend strongly on the functional, and whose real carriers often hop as small polarons."}}, "run_times": {"this_property": ["r²SCAN+rVV10 single point with band energies, 6 runs (66 atoms, 16 k-points): from 12 s (bands at 1 k-point) to 1.9 min (bands at 320 k-points) on 16 vCPUs (Intel Xeon), summing to 6.1 min.", "BoltzTraP2, band interpolation and Boltzmann transport (66 atoms, 4 bands, 330 irreducible k-points): 6 s on 4 vCPUs (Intel Xeon).", "Together these used 97 vCPU-minutes."]}}